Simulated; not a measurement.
{"formula": "La5Bi", "space_group": "Cmmm", "property": "Bader charges", "method": {"name": "r²SCAN, with Bader's analysis of the density", "program": "our DFT code", "known_error": "In our tests on over 100 crystals, our DFT code's and VASP's mean charges of an element differed by 0.01 e in the median, and by about 0.3 e at most, in perchlorates, where our DFT code's match a calculation with all the electrons."}, "notes": ["Sites are numbered by element in the order of the structure's list, and are given only where an element's atoms differ by 0.05 e or more.", "A Bader charge is not an oxidation state: in a salt it's usually smaller, and in an alloy it also counts how the atoms share the space.", "Our own script averages the atoms' charges, and gives any maximum of the density on a bond between two like atoms of a non-metal or metalloid to those atoms.", "The values leave out spin–orbit coupling."], "caution": "Some of these results are doubtful; see the notes after them.", "structure": {"cell": {"a": 5.028, "b": 16.463, "c": 5.035}, "sites": [["La", "2a", 0, 0, 0], ["La", "4i", 0, 0.3421, 0], ["La", "4j", 0, 0.1636, 0.5], ["Bi", "2c", 0.5, 0, 0.5]], "relaxed_in": "r²SCAN", "starting_structure": "a calculated one from the Alexandria database"}, "values": {"mean_charges_e": null}, "ground_state": {"method": "r²SCAN", "program": "our DFT code", "energy_above_hull_meV_per_atom": 99, "magnetic_order": "ferromagnetic"}, "notes_on_the_results": {"notes": ["A run for this analysis departs from the ground state's: a moment differs by 0.29 μB. So one of the two isn't converged, or they are in different states. For that reason its figures, which follow, don't count as the crystal's values.", "Bader charges, in e, as each element's mean: La +0.33 and Bi −1.63.", "Where an element's atoms differ, their charges by site are: La1 +0.52, La2 +0.33 and La3 +0.23.", "The atoms' regions have mean volumes, in Å³, of: La 33.1 and Bi 42.9.", "The remaining notes are on the crystal's structure and ground state.", "DFT often gives a metal weak moments that the real one lacks, so this one's may not be real."]}, "run_times": {"this_property": ["Our DFT code, r²SCAN single point with Bader charges, 2 runs (6 atoms, 400 k-points, spin-polarised): 3.7 to 3.8 min each on 4 vCPUs (Intel Xeon)."]}}